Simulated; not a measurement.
{"material": "amorphous Y₂Zr₂O₇ on 4H-SiC", "family": "amorphous insulators on GaN and silicon carbide", "design": {"channel": "4H-SiC", "host": "Zr", "guest": "Y", "share": 0.5, "nitrogen": 0}, "what": "one periodic stack of amorphous Y₂Zr₂O₇ and 4H-SiC(0001), with two interfaces", "formula": "Y16Zr16C120H24O68Si120", "method": "Quenched from the melt with the learned potential PET-MAD, and partly relaxed in r²SCAN with the channel's inner planes held. The barriers use this stack's line-up, HSE06 edges for the channel, and dielectric-dependent PBE0 edges for the vibrating glass. The channel is two mirrored halves, whose backs are capped with hydrogen and face each other across a gap.", "check_against_measurements": {"summary": "Barriers for holes were compared with 18 photoemission values from three groups, mostly of simple oxides on GaN. A change of insulator within one group's values was 0.63 eV off, against 1.03 eV for predicting no change, but among the metal oxides alone it was hardly better than predicting no change. Barriers for electrons failed the same check (1.6 eV off, no better than no change), and oxynitrides, the interface's own dipole and the other properties are unchecked.", "properties": {"barrier for holes": {"bar": "missed, with an error in a change of 0.63 eV, where 0.5 was allowed and predicting no change gives 1.03", "least_change_taken_as_resolved": "0.65 eV"}}, "failed": {"barrier for electrons": "an error in a change of 1.63 eV, against a bar of 0.50 and 1.60 for predicting no change"}}, "known_limit": "Against 12 measured cases on GaN and SiC, ten of this method's conduction edges were within about 0.8 eV, as often high as low. MgO's was about 3 eV too low, and that of an oxide of Al and Ti 1.5 eV too high. So a change in the barrier for electrons between insulators was no better than predicting none.", "caveats": ["By our own rule, a cell is partly crystallised if its cations' strongest Bragg peak is over half a perfect crystal's. Glassy ones have 0.15 to 0.4 of it, and some lie between.", "The hybrid's gaps of these glasses can miss those of real films by about 2 eV either way. Silica's is 9.9 eV against a measured 8.9 (Afanas'ev and Stesmans, 2000), and MgO's barriers on GaN are 2.3 eV for holes and 0.1 for electrons, against a measured 1.2 and 2.8 (Supardan and colleagues, 2019)."], "quench_ps": 13.8, "partly_crystallised": false, "strongest_bragg_peak_of_the_cations": 0.265, "barriers_ev": {"electrons": 0.182, "holes": 2.406}, "r2scan_gap_at_one_k_point_ev": 2.622, "largest_force_left_ev_angstrom": 0.109, "structure_from_learned_potential": {"lattice_angstrom": [[9.228, 5.328, 0.0], [-9.228, 5.328, 0.0], [0.0, 0.0, 44.329]], "sites_fractional": [["Si", 0.9966, 0.4994, 0.619], ["Si", 0.1629, 0.8352, 0.6165], ["Si", 0.996, 0.0013, 0.6185], ["Si", 0.1646, 0.3354, 0.6177], ["Si", 0.3259, 0.6677, 0.6191], ["Si", 0.33, 0.1696, 0.6181], ["Si", 0.497, 0.5083, 0.6189], ["Si", 0.6622, 0.8357, 0.6189], ["Si", 0.4944, 0.0007, 0.6186], ["Si", 0.665, 0.3337, 0.6201], ["Si", 0.8319, 0.669, 0.6185], ["Si", 0.8345, 0.1682, 0.6197], ["C", 0.1617, 0.6676, 0.6038], ["C", 0.3307, 0.0028, 0.6039], ["C", 0.1632, 0.1668, 0.6041], ["C", 0.3303, 0.5031, 0.6041], ["C", 0.4961, 0.8346, 0.6049], ["C", 0.4987, 0.3377, 0.6056], ["C", 0.6661, 0.6708, 0.6046], ["C", 0.83, 0.0005, 0.6045], ["C", 0.665, 0.167, 0.6054], ["C", 0.8297, 0.5008, 0.605], ["C", 0.9964, 0.8353, 0.6039], ["C", 0.9976, 0.3342, 0.6042], ["Si", 0.1658, 0.6664, 0.5615], ["Si", 0.3332, 0.0006, 0.5612], ["Si", 0.1659, 0.1664, 0.5614], ["Si", 0.3328, 0.5006, 0.5616], ["Si", 0.4995, 0.8336, 0.5618], ["Si", 0.5, 0.3343, 0.5621], ["Si", 0.6666, 0.6674, 0.5617], ["Si", 0.8326, 0.0001, 0.5617], ["Si", 0.6666, 0.1668, 0.5621], ["Si", 0.8324, 0.4999, 0.562], ["Si", 0.999, 0.8335, 0.5613], ["Si", 0.9994, 0.3334, 0.5617], ["C", 0.1667, 0.5, 0.5473], ["C", 0.3333, 0.8333, 0.5473], ["C", 0.1667, 1.0, 0.5473], ["C", 0.3333, 0.3333, 0.5473], ["C", 0.5, 0.6667, 0.5473], ["C", 0.5, 0.1667, 0.5473], ["C", 0.6667, 0.5, 0.5473], ["C", 0.8333, 0.8333, 0.5473], ["C", 0.6667, 1.0, 0.5473], ["C", 0.8333, 0.3333, 0.5473], ["C", 0.0, 0.6667, 0.5473], ["C", 0.0, 0.1667, 0.5473], ["Si", 0.1667, 0.5, 0.5046], ["Si", 0.3333, 0.8333, 0.5046], ["Si", 0.1667, 1.0, 0.5046], ["Si", 0.3333, 0.3333, 0.5046], ["Si", 0.5, 0.6667, 0.5046], ["Si", 0.5, 0.1667, 0.5046], ["Si", 0.6667, 0.5, 0.5046], ["Si", 0.8333, 0.8333, 0.5046], ["Si", 0.6667, 1.0, 0.5046], ["Si", 0.8333, 0.3333, 0.5046], ["Si", 0.0, 0.6667, 0.5046], ["Si", 0.0, 0.1667, 0.5046], ["C", 0.1667, 0.6667, 0.4904], ["C", 0.3333, 0.0, 0.4904], ["C", 0.1667, 0.1667, 0.4904], ["C", 0.3333, 0.5, 0.4904], ["C", 0.5, 0.8333, 0.4904], ["C", 0.5, 0.3333, 0.4904], ["C", 0.6667, 0.6667, 0.4904], ["C", 0.8333, 0.0, 0.4904], ["C", 0.6667, 0.1667, 0.4904], ["C", 0.8333, 0.5, 0.4904], ["C", 0.0, 0.8333, 0.4904], ["C", 0.0, 0.3333, 0.4904], ["Si", 0.1667, 0.6667, 0.4478], ["Si", 0.3333, 0.0, 0.4478], ["Si", 0.1667, 0.1667, 0.4478], ["Si", 0.3333, 0.5, 0.4478], ["Si", 0.5, 0.8333, 0.4478], ["Si", 0.5, 0.3333, 0.4478], ["Si", 0.6667, 0.6667, 0.4478], ["Si", 0.8333, 0.0, 0.4478], ["Si", 0.6667, 0.1667, 0.4478], ["Si", 0.8333, 0.5, 0.4478], ["Si", 0.0, 0.8333, 0.4478], ["Si", 0.0, 0.3333, 0.4478], ["C", 1.0, 0.5, 0.4337], ["C", 0.1667, 0.8333, 0.4337], ["C", 0.0, 0.0, 0.4337], ["C", 0.1667, 0.3333, 0.4337], ["C", 0.3333, 0.6667, 0.4337], ["C", 0.3333, 0.1667, 0.4337], ["C", 0.5, 0.5, 0.4337], ["C", 0.6667, 0.8333, 0.4337], ["C", 0.5, 1.0, 0.4337], ["C", 0.6667, 0.3333, 0.4337], ["C", 0.8333, 0.6667, 0.4337], ["C", 0.8333, 0.1667, 0.4337], ["Si", 1.0, 0.5, 0.391], ["Si", 0.1667, 0.8333, 0.391], ["Si", 0.0, 0.0, 0.391], ["Si", 0.1667, 0.3333, 0.391], ["Si", 0.3333, 0.6667, 0.391], ["Si", 0.3333, 0.1667, 0.391], ["Si", 0.5, 0.5, 0.391], ["Si", 0.6667, 0.8333, 0.391], ["Si", 0.5, 1.0, 0.391], ["Si", 0.6667, 0.3333, 0.391], ["Si", 0.8333, 0.6667, 0.391], ["Si", 0.8333, 0.1667, 0.391], ["C", 0.1667, 0.6667, 0.3768], ["C", 0.3333, 0.0, 0.3768], ["C", 0.1667, 0.1667, 0.3768], ["C", 0.3333, 0.5, 0.3768], ["C", 0.5, 0.8333, 0.3768], ["C", 0.5, 0.3333, 0.3768], ["C", 0.6667, 0.6667, 0.3768], ["C", 0.8333, 0.0, 0.3768], ["C", 0.6667, 0.1667, 0.3768], ["C", 0.8333, 0.5, 0.3768], ["C", 0.0, 0.8333, 0.3768], ["C", 0.0, 0.3333, 0.3768], ["H", 0.1667, 0.6667, 0.3526], ["H", 0.3333, 0.0, 0.3526], ["H", 0.1667, 0.1667, 0.3526], ["H", 0.3333, 0.5, 0.3526], ["H", 0.5, 0.8333, 0.3526], ["H", 0.5, 0.3333, 0.3526], ["H", 0.6667, 0.6667, 0.3526], ["H", 0.8333, 0.0, 0.3526], ["H", 0.6667, 0.1667, 0.3526], ["H", 0.8333, 0.5, 0.3526], ["H", 0.0, 0.8333, 0.3526], ["H", 0.0, 0.3333, 0.3526], ["Si", 0.0055, 0.5067, 0.9987], ["Si", 0.1705, 0.8383, 0.9991], ["Si", 0.0077, 0.006, 0.0001], ["Si", 0.17, 0.3396, 0.9996], ["Si", 0.3381, 0.6695, 0.9979], ["Si", 0.3406, 0.171, 0.0011], ["Si", 0.5026, 0.499, 0.9997], ["Si", 0.6724, 0.8316, 0.0003], ["Si", 0.5036, 0.0043, 0.9994], ["Si", 0.6757, 0.343, 0.0011], ["Si", 0.8398, 0.6717, 0.0006], ["Si", 0.8318, 0.1646, 0.0004], ["C", 0.1724, 0.6717, 0.013], ["C", 0.3364, 0.0015, 0.014], ["C", 0.1724, 0.173, 0.0138], ["C", 0.3365, 0.5034, 0.0135], ["C", 0.5047, 0.8363, 0.0127], ["C", 0.5047, 0.3359, 0.015], ["C", 0.6698, 0.6659, 0.0145], ["C", 0.8379, 0.0008, 0.0141], ["C", 0.6689, 0.1697, 0.0142], ["C", 0.8421, 0.5072, 0.0148], ["C", 0.0056, 0.8391, 0.0141], ["C", 0.0005, 0.3356, 0.013], ["Si", 0.1677, 0.6676, 0.0561], ["Si", 0.3338, 0.9998, 0.0567], ["Si", 0.1676, 0.168, 0.0568], ["Si", 0.3337, 0.5007, 0.0564], ["Si", 0.5004, 0.8336, 0.0561], ["Si", 0.5007, 0.3339, 0.0571], ["Si", 0.667, 0.6662, 0.0569], ["Si", 0.8341, 0.9999, 0.0568], ["Si", 0.6668, 0.1669, 0.0568], ["Si", 0.8352, 0.5014, 0.057], ["Si", 0.001, 0.8343, 0.0568], ["Si", 0.9999, 0.334, 0.0563], ["C", 0.1667, 0.5, 0.0709], ["C", 0.3333, 0.8333, 0.0709], ["C", 0.1667, 1.0, 0.0709], ["C", 0.3333, 0.3333, 0.0709], ["C", 0.5, 0.6667, 0.0709], ["C", 0.5, 0.1667, 0.0709], ["C", 0.6667, 0.5, 0.0709], ["C", 0.8333, 0.8333, 0.0709], ["C", 0.6667, 1.0, 0.0709], ["C", 0.8333, 0.3333, 0.0709], ["C", 0.0, 0.6667, 0.0709], ["C", 0.0, 0.1667, 0.0709], ["Si", 0.1667, 0.5, 0.1136], ["Si", 0.3333, 0.8333, 0.1136], ["Si", 0.1667, 1.0, 0.1136], ["Si", 0.3333, 0.3333, 0.1136], ["Si", 0.5, 0.6667, 0.1136], ["Si", 0.5, 0.1667, 0.1136], ["Si", 0.6667, 0.5, 0.1136], ["Si", 0.8333, 0.8333, 0.1136], ["Si", 0.6667, 1.0, 0.1136], ["Si", 0.8333, 0.3333, 0.1136], ["Si", 0.0, 0.6667, 0.1136], ["Si", 0.0, 0.1667, 0.1136], ["C", 0.1667, 0.6667, 0.1278], ["C", 0.3333, 0.0, 0.1278], ["C", 0.1667, 0.1667, 0.1278], ["C", 0.3333, 0.5, 0.1278], ["C", 0.5, 0.8333, 0.1278], ["C", 0.5, 0.3333, 0.1278], ["C", 0.6667, 0.6667, 0.1278], ["C", 0.8333, 0.0, 0.1278], ["C", 0.6667, 0.1667, 0.1278], ["C", 0.8333, 0.5, 0.1278], ["C", 0.0, 0.8333, 0.1278], ["C", 0.0, 0.3333, 0.1278], ["Si", 0.1667, 0.6667, 0.1704], ["Si", 0.3333, 0.0, 0.1704], ["Si", 0.1667, 0.1667, 0.1704], ["Si", 0.3333, 0.5, 0.1704], ["Si", 0.5, 0.8333, 0.1704], ["Si", 0.5, 0.3333, 0.1704], ["Si", 0.6667, 0.6667, 0.1704], ["Si", 0.8333, 0.0, 0.1704], ["Si", 0.6667, 0.1667, 0.1704], ["Si", 0.8333, 0.5, 0.1704], ["Si", 0.0, 0.8333, 0.1704], ["Si", 0.0, 0.3333, 0.1704], ["C", 1.0, 0.5, 0.1845], ["C", 0.1667, 0.8333, 0.1845], ["C", 0.0, 0.0, 0.1845], ["C", 0.1667, 0.3333, 0.1845], ["C", 0.3333, 0.6667, 0.1845], ["C", 0.3333, 0.1667, 0.1845], ["C", 0.5, 0.5, 0.1845], ["C", 0.6667, 0.8333, 0.1845], ["C", 0.5, 1.0, 0.1845], ["C", 0.6667, 0.3333, 0.1845], ["C", 0.8333, 0.6667, 0.1845], ["C", 0.8333, 0.1667, 0.1845], ["Si", 1.0, 0.5, 0.2272], ["Si", 0.1667, 0.8333, 0.2272], ["Si", 0.0, 0.0, 0.2272], ["Si", 0.1667, 0.3333, 0.2272], ["Si", 0.3333, 0.6667, 0.2272], ["Si", 0.3333, 0.1667, 0.2272], ["Si", 0.5, 0.5, 0.2272], ["Si", 0.6667, 0.8333, 0.2272], ["Si", 0.5, 1.0, 0.2272], ["Si", 0.6667, 0.3333, 0.2272], ["Si", 0.8333, 0.6667, 0.2272], ["Si", 0.8333, 0.1667, 0.2272], ["C", 0.1667, 0.6667, 0.2414], ["C", 0.3333, 0.0, 0.2414], ["C", 0.1667, 0.1667, 0.2414], ["C", 0.3333, 0.5, 0.2414], ["C", 0.5, 0.8333, 0.2414], ["C", 0.5, 0.3333, 0.2414], ["C", 0.6667, 0.6667, 0.2414], ["C", 0.8333, 0.0, 0.2414], ["C", 0.6667, 0.1667, 0.2414], ["C", 0.8333, 0.5, 0.2414], ["C", 0.0, 0.8333, 0.2414], ["C", 0.0, 0.3333, 0.2414], ["H", 0.1667, 0.6667, 0.2656], ["H", 0.3333, 0.0, 0.2656], ["H", 0.1667, 0.1667, 0.2656], ["H", 0.3333, 0.5, 0.2656], ["H", 0.5, 0.8333, 0.2656], ["H", 0.5, 0.3333, 0.2656], ["H", 0.6667, 0.6667, 0.2656], ["H", 0.8333, 0.0, 0.2656], ["H", 0.6667, 0.1667, 0.2656], ["H", 0.8333, 0.5, 0.2656], ["H", 0.0, 0.8333, 0.2656], ["H", 0.0, 0.3333, 0.2656], ["O", 0.1722, 0.4046, 0.7904], ["O", 0.9971, 0.3328, 0.9096], ["Y", 0.9769, 0.9779, 0.8727], ["Y", 0.5027, 0.3674, 0.6838], ["O", 0.3207, 0.6137, 0.7408], ["Y", 0.3343, 0.3078, 0.8769], ["O", 0.1578, 0.3443, 0.962], ["O", 0.3264, 0.4732, 0.9019], ["O", 0.8449, 0.0292, 0.9056], ["O", 0.3644, 0.9885, 0.8308], ["O", 0.822, 0.8396, 0.7669], ["O", 0.0512, 0.3027, 0.7193], ["O", 0.3681, 0.1478, 0.9036], ["O", 0.8394, 0.1634, 0.6565], ["Zr", 0.5695, 0.2383, 0.7483], ["O", 0.0199, 0.5265, 0.9615], ["O", 0.6593, 0.8326, 0.657], ["O", 0.6604, 0.3247, 0.6573], ["O", 0.894, 0.0047, 0.7135], ["O", 0.015, 0.6983, 0.842], ["Zr", 0.0302, 0.9452, 0.7425], ["Y", 0.6631, 0.6368, 0.934], ["O", 0.132, 0.1506, 0.9068], ["Y", 0.38, 0.6315, 0.7961], ["Y", 0.5512, 0.2101, 0.9344], ["O", 0.6662, 0.1397, 0.9065], ["O", 0.5043, 0.4933, 0.9632], ["O", 0.5735, 0.4298, 0.8585], ["Y", 0.8091, 0.5215, 0.8616], ["O", 0.0598, 0.0157, 0.8246], ["Zr", 0.1972, 0.0313, 0.9319], ["O", 0.3469, 0.1639, 0.9641], ["O", 0.4999, 0.5269, 0.6556], ["O", 0.5082, 0.0138, 0.962], ["O", 0.8447, 0.685, 0.6565], ["Zr", 0.2231, 0.3914, 0.7447], ["Zr", 0.6858, 0.6188, 0.7503], ["O", 0.7957, 0.7807, 0.8533], ["O", 0.6793, 0.8208, 0.9634], ["O", 0.9849, 0.9989, 0.6562], ["Zr", 0.307, 0.996, 0.6844], ["O", 0.3216, 0.29, 0.8253], ["Y", 0.6171, 0.0906, 0.8164], ["Y", 0.7216, 0.9843, 0.7516], ["O", 0.1601, 0.0413, 0.7061], ["O", 0.5418, 0.9193, 0.716], ["Y", 0.6702, 0.1362, 0.6862], ["O", 0.1248, 0.1481, 0.7674], ["Y", 0.0189, 0.6632, 0.6846], ["O", 0.4852, 0.1657, 0.7049], ["O", 0.0514, 0.8622, 0.9065], ["O", 0.8092, 0.5631, 0.9085], ["Zr", 0.2347, 0.778, 0.8378], ["Zr", 0.8346, 0.1992, 0.8774], ["Y", 0.2759, 0.0883, 0.7991], ["O", 0.6442, 0.438, 0.7277], ["Zr", 0.5978, 0.7779, 0.8582], ["O", 0.5409, 0.6264, 0.8246], ["Y", 0.4503, 0.7094, 0.6929], ["O", 0.7784, 0.3057, 0.8488], ["O", 0.8509, 0.6812, 0.9636], ["O", 0.3358, 0.662, 0.9608], ["O", 0.481, 0.5051, 0.7699], ["O", 0.0292, 0.0272, 0.9625], ["O", 0.2304, 0.7171, 0.7967], ["O", 0.1613, 0.8473, 0.9614], ["O", 0.3263, 0.168, 0.6557], ["O", 0.1452, 0.6464, 0.9059], ["Y", 0.6307, 0.9439, 0.9311], ["O", 0.318, 0.6719, 0.6554], ["O", 0.0024, 0.1964, 0.853], ["O", 0.6893, 0.3616, 0.9651], ["O", 0.8362, 0.126, 0.7939], ["O", 0.7441, 0.568, 0.793], ["O", 0.38, 0.0602, 0.7585], ["O", 0.5891, 0.754, 0.9025], ["O", 0.1598, 0.8435, 0.6539], ["O", 0.3068, 0.3336, 0.71], ["O", 0.7158, 0.1892, 0.7388], ["Zr", 0.207, 0.5206, 0.9274], ["Zr", 0.8148, 0.83, 0.6841], ["O", 0.6393, 0.7088, 0.7141], ["O", 0.3809, 0.7205, 0.8471], ["O", 0.5531, 0.2593, 0.7957], ["Zr", 0.0027, 0.6716, 0.9313], ["Y", 0.329, 0.8383, 0.7532], ["Y", 0.9149, 0.7858, 0.8089], ["O", 0.2205, 0.8118, 0.7099], ["O", 0.5337, 0.8919, 0.7836], ["O", 0.9927, 0.5008, 0.6555], ["O", 0.1621, 0.3253, 0.6543], ["Zr", 0.992, 0.1766, 0.9361], ["O", 0.1018, 0.8714, 0.7755], ["O", 0.9059, 0.7463, 0.7172], ["O", 0.8215, 0.1399, 0.9634], ["Zr", 0.0386, 0.1997, 0.8074], ["Zr", 0.0954, 0.1914, 0.6882], ["Zr", 0.5358, 0.4363, 0.8135], ["O", 0.4788, 0.0005, 0.6562], ["O", 0.6802, 0.9947, 0.853]]}, "structure_after_r2scan": {"lattice_angstrom": [[9.228, 5.328, 0.0], [-9.228, 5.328, 0.0], [0.0, 0.0, 44.329]], "sites_fractional": [["Si", 0.9961, 0.4963, 0.6185], ["Si", 0.162, 0.832, 0.6162], ["Si", 0.9948, 0.998, 0.6182], ["Si", 0.1636, 0.3322, 0.6177], ["Si", 0.3258, 0.6651, 0.6187], ["Si", 0.329, 0.1663, 0.6182], ["Si", 0.4959, 0.5045, 0.619], ["Si", 0.6619, 0.8324, 0.6186], ["Si", 0.4941, 0.9977, 0.6182], ["Si", 0.6648, 0.3303, 0.6198], ["Si", 0.8315, 0.6656, 0.618], ["Si", 0.8333, 0.1652, 0.6192], ["C", 0.1616, 0.6652, 0.6036], ["C", 0.3301, 0.0002, 0.6038], ["C", 0.1626, 0.1642, 0.6041], ["C", 0.3295, 0.5001, 0.6042], ["C", 0.4961, 0.832, 0.6047], ["C", 0.4979, 0.3348, 0.6057], ["C", 0.665, 0.6673, 0.6046], ["C", 0.8293, 0.9978, 0.6043], ["C", 0.6642, 0.1643, 0.605], ["C", 0.8293, 0.4979, 0.6048], ["C", 0.9959, 0.8327, 0.6037], ["C", 0.9974, 0.3316, 0.6041], ["Si", 0.1657, 0.6659, 0.5614], ["Si", 0.333, 0.0002, 0.5612], ["Si", 0.1658, 0.1659, 0.5615], ["Si", 0.3325, 0.5, 0.5616], ["Si", 0.4996, 0.8331, 0.5618], ["Si", 0.4998, 0.3338, 0.5622], ["Si", 0.6665, 0.6667, 0.5617], ["Si", 0.8325, 0.9995, 0.5616], ["Si", 0.6664, 0.1662, 0.562], ["Si", 0.8323, 0.4994, 0.5619], ["Si", 0.9989, 0.8331, 0.5612], ["Si", 0.9994, 0.333, 0.5616], ["C", 0.1667, 0.5, 0.5473], ["C", 0.3333, 0.8333, 0.5473], ["C", 0.1667, 1.0, 0.5473], ["C", 0.3333, 0.3333, 0.5473], ["C", 0.5, 0.6667, 0.5473], ["C", 0.5, 0.1667, 0.5473], ["C", 0.6667, 0.5, 0.5473], ["C", 0.8333, 0.8333, 0.5473], ["C", 0.6667, 1.0, 0.5473], ["C", 0.8333, 0.3333, 0.5473], ["C", 0.0, 0.6667, 0.5473], ["C", 0.0, 0.1667, 0.5473], ["Si", 0.1667, 0.5, 0.5046], ["Si", 0.3333, 0.8333, 0.5046], ["Si", 0.1667, 1.0, 0.5046], ["Si", 0.3333, 0.3333, 0.5046], ["Si", 0.5, 0.6667, 0.5046], ["Si", 0.5, 0.1667, 0.5046], ["Si", 0.6667, 0.5, 0.5046], ["Si", 0.8333, 0.8333, 0.5046], ["Si", 0.6667, 1.0, 0.5046], ["Si", 0.8333, 0.3333, 0.5046], ["Si", 0.0, 0.6667, 0.5046], ["Si", 0.0, 0.1667, 0.5046], ["C", 0.1667, 0.6667, 0.4904], ["C", 0.3333, 0.0, 0.4904], ["C", 0.1667, 0.1667, 0.4904], ["C", 0.3333, 0.5, 0.4904], ["C", 0.5, 0.8333, 0.4904], ["C", 0.5, 0.3333, 0.4904], ["C", 0.6667, 0.6667, 0.4904], ["C", 0.8333, 0.0, 0.4904], ["C", 0.6667, 0.1667, 0.4904], ["C", 0.8333, 0.5, 0.4904], ["C", 0.0, 0.8333, 0.4904], ["C", 0.0, 0.3333, 0.4904], ["Si", 0.1667, 0.6667, 0.4478], ["Si", 0.3333, 0.0, 0.4478], ["Si", 0.1667, 0.1667, 0.4478], ["Si", 0.3333, 0.5, 0.4478], ["Si", 0.5, 0.8333, 0.4478], ["Si", 0.5, 0.3333, 0.4478], ["Si", 0.6667, 0.6667, 0.4478], ["Si", 0.8333, 0.0, 0.4478], ["Si", 0.6667, 0.1667, 0.4478], ["Si", 0.8333, 0.5, 0.4478], ["Si", 0.0, 0.8333, 0.4478], ["Si", 0.0, 0.3333, 0.4478], ["C", 1.0, 0.5, 0.4337], ["C", 0.1667, 0.8333, 0.4337], ["C", 0.0, 0.0, 0.4337], ["C", 0.1667, 0.3333, 0.4337], ["C", 0.3333, 0.6667, 0.4337], ["C", 0.3333, 0.1667, 0.4337], ["C", 0.5, 0.5, 0.4337], ["C", 0.6667, 0.8333, 0.4337], ["C", 0.5, 1.0, 0.4337], ["C", 0.6667, 0.3333, 0.4337], ["C", 0.8333, 0.6667, 0.4337], ["C", 0.8333, 0.1667, 0.4337], ["Si", 1.0, 0.5, 0.391], ["Si", 0.1667, 0.8333, 0.391], ["Si", 0.0, 0.0, 0.391], ["Si", 0.1667, 0.3333, 0.391], ["Si", 0.3333, 0.6667, 0.391], ["Si", 0.3333, 0.1667, 0.391], ["Si", 0.5, 0.5, 0.391], ["Si", 0.6667, 0.8333, 0.391], ["Si", 0.5, 1.0, 0.391], ["Si", 0.6667, 0.3333, 0.391], ["Si", 0.8333, 0.6667, 0.391], ["Si", 0.8333, 0.1667, 0.391], ["C", 0.1667, 0.6667, 0.3768], ["C", 0.3333, 0.0, 0.3768], ["C", 0.1667, 0.1667, 0.3768], ["C", 0.3333, 0.5, 0.3768], ["C", 0.5, 0.8333, 0.3768], ["C", 0.5, 0.3333, 0.3768], ["C", 0.6667, 0.6667, 0.3768], ["C", 0.8333, 0.0, 0.3768], ["C", 0.6667, 0.1667, 0.3768], ["C", 0.8333, 0.5, 0.3768], ["C", 0.0, 0.8333, 0.3768], ["C", 0.0, 0.3333, 0.3768], ["H", 0.1667, 0.6667, 0.3526], ["H", 0.3333, 0.0, 0.3526], ["H", 0.1667, 0.1667, 0.3526], ["H", 0.3333, 0.5, 0.3526], ["H", 0.5, 0.8333, 0.3526], ["H", 0.5, 0.3333, 0.3526], ["H", 0.6667, 0.6667, 0.3526], ["H", 0.8333, 0.0, 0.3526], ["H", 0.6667, 0.1667, 0.3526], ["H", 0.8333, 0.5, 0.3526], ["H", 0.0, 0.8333, 0.3526], ["H", 0.0, 0.3333, 0.3526], ["Si", 0.0041, 0.5033, 0.9989], ["Si", 0.1691, 0.8351, 0.9992], ["Si", 0.0066, 0.0033, 0.0003], ["Si", 0.1686, 0.3365, 0.9997], ["Si", 0.3369, 0.6671, 0.9978], ["Si", 0.3395, 0.1684, 0.0009], ["Si", 0.5006, 0.4964, 0.9997], ["Si", 0.6716, 0.8294, 0.0002], ["Si", 0.5026, 0.0017, 0.9992], ["Si", 0.674, 0.3403, 0.0009], ["Si", 0.8384, 0.6689, 0.0008], ["Si", 0.8308, 0.1622, 0.0003], ["C", 0.1714, 0.6692, 0.013], ["C", 0.3355, 0.9992, 0.0139], ["C", 0.1717, 0.1709, 0.0138], ["C", 0.3351, 0.5011, 0.0134], ["C", 0.5039, 0.834, 0.0125], ["C", 0.5033, 0.3337, 0.0148], ["C", 0.6686, 0.6638, 0.0144], ["C", 0.837, 0.9988, 0.014], ["C", 0.6682, 0.1678, 0.014], ["C", 0.8406, 0.5044, 0.0147], ["C", 0.0043, 0.8365, 0.0141], ["C", 0.9995, 0.3331, 0.013], ["Si", 0.1676, 0.6672, 0.0561], ["Si", 0.3336, 0.9993, 0.0566], ["Si", 0.1676, 0.1677, 0.0567], ["Si", 0.3334, 0.5001, 0.0563], ["Si", 0.5002, 0.8331, 0.0561], ["Si", 0.5004, 0.3334, 0.057], ["Si", 0.6668, 0.6657, 0.0568], ["Si", 0.834, 0.9994, 0.0567], ["Si", 0.6667, 0.1666, 0.0566], ["Si", 0.8348, 0.5008, 0.0569], ["Si", 0.0007, 0.8339, 0.0568], ["Si", 0.9995, 0.3334, 0.0563], ["C", 0.1667, 0.5, 0.0709], ["C", 0.3333, 0.8333, 0.0709], ["C", 0.1667, 1.0, 0.0709], ["C", 0.3333, 0.3333, 0.0709], ["C", 0.5, 0.6667, 0.0709], ["C", 0.5, 0.1667, 0.0709], ["C", 0.6667, 0.5, 0.0709], ["C", 0.8333, 0.8333, 0.0709], ["C", 0.6667, 1.0, 0.0709], ["C", 0.8333, 0.3333, 0.0709], ["C", 0.0, 0.6667, 0.0709], ["C", 0.0, 0.1667, 0.0709], ["Si", 0.1667, 0.5, 0.1136], ["Si", 0.3333, 0.8333, 0.1136], ["Si", 0.1667, 1.0, 0.1136], ["Si", 0.3333, 0.3333, 0.1136], ["Si", 0.5, 0.6667, 0.1136], ["Si", 0.5, 0.1667, 0.1136], ["Si", 0.6667, 0.5, 0.1136], ["Si", 0.8333, 0.8333, 0.1136], ["Si", 0.6667, 1.0, 0.1136], ["Si", 0.8333, 0.3333, 0.1136], ["Si", 0.0, 0.6667, 0.1136], ["Si", 0.0, 0.1667, 0.1136], ["C", 0.1667, 0.6667, 0.1278], ["C", 0.3333, 0.0, 0.1278], ["C", 0.1667, 0.1667, 0.1278], ["C", 0.3333, 0.5, 0.1278], ["C", 0.5, 0.8333, 0.1278], ["C", 0.5, 0.3333, 0.1278], ["C", 0.6667, 0.6667, 0.1278], ["C", 0.8333, 0.0, 0.1278], ["C", 0.6667, 0.1667, 0.1278], ["C", 0.8333, 0.5, 0.1278], ["C", 0.0, 0.8333, 0.1278], ["C", 0.0, 0.3333, 0.1278], ["Si", 0.1667, 0.6667, 0.1704], ["Si", 0.3333, 0.0, 0.1704], ["Si", 0.1667, 0.1667, 0.1704], ["Si", 0.3333, 0.5, 0.1704], ["Si", 0.5, 0.8333, 0.1704], ["Si", 0.5, 0.3333, 0.1704], ["Si", 0.6667, 0.6667, 0.1704], ["Si", 0.8333, 0.0, 0.1704], ["Si", 0.6667, 0.1667, 0.1704], ["Si", 0.8333, 0.5, 0.1704], ["Si", 0.0, 0.8333, 0.1704], ["Si", 0.0, 0.3333, 0.1704], ["C", 1.0, 0.5, 0.1845], ["C", 0.1667, 0.8333, 0.1845], ["C", 0.0, 0.0, 0.1845], ["C", 0.1667, 0.3333, 0.1845], ["C", 0.3333, 0.6667, 0.1845], ["C", 0.3333, 0.1667, 0.1845], ["C", 0.5, 0.5, 0.1845], ["C", 0.6667, 0.8333, 0.1845], ["C", 0.5, 1.0, 0.1845], ["C", 0.6667, 0.3333, 0.1845], ["C", 0.8333, 0.6667, 0.1845], ["C", 0.8333, 0.1667, 0.1845], ["Si", 1.0, 0.5, 0.2272], ["Si", 0.1667, 0.8333, 0.2272], ["Si", 0.0, 0.0, 0.2272], ["Si", 0.1667, 0.3333, 0.2272], ["Si", 0.3333, 0.6667, 0.2272], ["Si", 0.3333, 0.1667, 0.2272], ["Si", 0.5, 0.5, 0.2272], ["Si", 0.6667, 0.8333, 0.2272], ["Si", 0.5, 1.0, 0.2272], ["Si", 0.6667, 0.3333, 0.2272], ["Si", 0.8333, 0.6667, 0.2272], ["Si", 0.8333, 0.1667, 0.2272], ["C", 0.1667, 0.6667, 0.2414], ["C", 0.3333, 0.0, 0.2414], ["C", 0.1667, 0.1667, 0.2414], ["C", 0.3333, 0.5, 0.2414], ["C", 0.5, 0.8333, 0.2414], ["C", 0.5, 0.3333, 0.2414], ["C", 0.6667, 0.6667, 0.2414], ["C", 0.8333, 0.0, 0.2414], ["C", 0.6667, 0.1667, 0.2414], ["C", 0.8333, 0.5, 0.2414], ["C", 0.0, 0.8333, 0.2414], ["C", 0.0, 0.3333, 0.2414], ["H", 0.1667, 0.6667, 0.2656], ["H", 0.3333, 0.0, 0.2656], ["H", 0.1667, 0.1667, 0.2656], ["H", 0.3333, 0.5, 0.2656], ["H", 0.5, 0.8333, 0.2656], ["H", 0.5, 0.3333, 0.2656], ["H", 0.6667, 0.6667, 0.2656], ["H", 0.8333, 0.0, 0.2656], ["H", 0.6667, 0.1667, 0.2656], ["H", 0.8333, 0.5, 0.2656], ["H", 0.0, 0.8333, 0.2656], ["H", 0.0, 0.3333, 0.2656], ["O", 0.1718, 0.3916, 0.7906], ["O", 0.9938, 0.3234, 0.9091], ["Y", 0.9723, 0.9667, 0.8732], ["Y", 0.5072, 0.3612, 0.6837], ["O", 0.3203, 0.5973, 0.7402], ["Y", 0.3315, 0.2974, 0.877], ["O", 0.1548, 0.3384, 0.9618], ["O", 0.3211, 0.4632, 0.9017], ["O", 0.8417, 0.0202, 0.906], ["O", 0.3625, 0.9721, 0.8295], ["O", 0.8184, 0.8245, 0.7664], ["O", 0.0536, 0.291, 0.7192], ["O", 0.3647, 0.1369, 0.9036], ["O", 0.8361, 0.1582, 0.6559], ["Zr", 0.5686, 0.2254, 0.748], ["O", 0.0178, 0.5197, 0.9616], ["O", 0.6601, 0.8275, 0.6567], ["O", 0.6597, 0.3185, 0.657], ["O", 0.8923, 0.9927, 0.7135], ["O", 0.013, 0.6842, 0.8407], ["Zr", 0.0282, 0.9319, 0.7421], ["Y", 0.6608, 0.6303, 0.9344], ["O", 0.1288, 0.1414, 0.9067], ["Y", 0.3783, 0.6162, 0.7957], ["Y", 0.5504, 0.2042, 0.9343], ["O", 0.6615, 0.1296, 0.9059], ["O", 0.5001, 0.4898, 0.9631], ["O", 0.5713, 0.418, 0.8583], ["Y", 0.808, 0.5128, 0.8621], ["O", 0.0571, 0.0036, 0.8249], ["Zr", 0.1941, 0.023, 0.9324], ["O", 0.3451, 0.1598, 0.9638], ["O", 0.4965, 0.5196, 0.6559], ["O", 0.507, 0.0091, 0.9617], ["O", 0.8439, 0.6786, 0.656], ["Zr", 0.2234, 0.3748, 0.745], ["Zr", 0.6837, 0.6044, 0.75], ["O", 0.7933, 0.7662, 0.8538], ["O", 0.6783, 0.8169, 0.9632], ["O", 0.9832, 0.9923, 0.6559], ["Zr", 0.3062, 0.9874, 0.6839], ["O", 0.3195, 0.2761, 0.8251], ["Y", 0.6157, 0.0752, 0.8162], ["Y", 0.7232, 0.9728, 0.7515], ["O", 0.1579, 0.0292, 0.7057], ["O", 0.5408, 0.9007, 0.7158], ["Y", 0.668, 0.1225, 0.6861], ["O", 0.1251, 0.136, 0.7671], ["Y", 0.0199, 0.6556, 0.6843], ["O", 0.4854, 0.1554, 0.7047], ["O", 0.0456, 0.8525, 0.907], ["O", 0.8046, 0.5533, 0.9088], ["Zr", 0.2317, 0.7619, 0.8362], ["Zr", 0.8324, 0.1893, 0.8776], ["Y", 0.274, 0.0738, 0.7988], ["O", 0.6482, 0.4255, 0.7276], ["Zr", 0.5934, 0.7622, 0.8581], ["O", 0.5424, 0.6143, 0.8238], ["Y", 0.447, 0.688, 0.692], ["O", 0.7775, 0.2959, 0.8489], ["O", 0.8489, 0.6763, 0.9636], ["O", 0.3348, 0.6589, 0.9605], ["O", 0.4779, 0.4865, 0.7695], ["O", 0.0275, 0.0221, 0.9626], ["O", 0.2309, 0.7038, 0.7949], ["O", 0.1595, 0.8408, 0.9614], ["O", 0.3248, 0.1626, 0.6558], ["O", 0.139, 0.6352, 0.9063], ["Y", 0.6251, 0.9347, 0.931], ["O", 0.3178, 0.6688, 0.655], ["O", 0.998, 0.1842, 0.8528], ["O", 0.6855, 0.3575, 0.9648], ["O", 0.836, 0.1119, 0.7937], ["O", 0.7415, 0.5547, 0.7928], ["O", 0.3792, 0.0447, 0.7582], ["O", 0.5856, 0.7444, 0.9024], ["O", 0.1578, 0.8374, 0.6536], ["O", 0.3083, 0.3213, 0.7098], ["O", 0.7131, 0.1739, 0.7385], ["Zr", 0.2052, 0.5137, 0.9281], ["Zr", 0.8136, 0.8206, 0.6836], ["O", 0.6372, 0.6883, 0.7129], ["O", 0.3776, 0.7039, 0.8461], ["O", 0.5505, 0.2448, 0.7953], ["Zr", 0.9982, 0.663, 0.932], ["Y", 0.3371, 0.8257, 0.7517], ["Y", 0.911, 0.7741, 0.8088], ["O", 0.2217, 0.8039, 0.7095], ["O", 0.5353, 0.8773, 0.7831], ["O", 0.9921, 0.4954, 0.6549], ["O", 0.1616, 0.3202, 0.6544], ["Zr", 0.9893, 0.169, 0.9363], ["O", 0.097, 0.8602, 0.776], ["O", 0.9061, 0.7366, 0.7168], ["O", 0.8204, 0.1369, 0.9632], ["Zr", 0.0385, 0.1874, 0.8077], ["Zr", 0.0985, 0.1828, 0.6876], ["Zr", 0.5344, 0.4218, 0.8134], ["O", 0.4786, 0.9958, 0.6557], ["O", 0.6779, 0.9792, 0.8526]]}, "definitions": "The barrier for holes is the channel's valence edge less the insulator's, and that for electrons is the insulator's conduction edge less the channel's. By our own rule, the glass's valence edge passes over one filled level for every 20 anions, which in oxides usually puts it 0.2 to 0.7 eV under the highest, and with nitrogen can put it further. Its conduction edge passes over up to as many empty levels that are spread over fewer than ten atoms.", "run_times": ["r²SCAN and HSE06 on the channel's crystal (8 atoms): 8 s on 16 vCPUs (Intel Xeon).", "melt, quench and vibrations of the glass with PET-MAD, 6 runs (99 atoms): 1,968 to 2,516 s each on 4 vCPUs (AMD EPYC).", "r²SCAN relaxation of the glass in the DFT code, 6 runs (99 atoms): 97 to 996 s each on 16 vCPUs (AMD EPYC, Intel Xeon).", "levels of the glass in the DFT code, once with HSE06 and twice with dielectric-dependent PBE0, 6 runs (99 atoms): 216 to 471 s each on 16 vCPUs (AMD EPYC, Intel Xeon).", "melt and quench of the insulator on the channel with PET-MAD, 10 runs (268 atoms): 637 to 2,072 s each on 16 vCPUs (AMD EPYC, Intel Xeon).", "r²SCAN relaxation of the stack in the DFT code, 10 runs (364 atoms): 155 to 815 s each on 16 vCPUs (AMD EPYC, Intel Xeon)."]}